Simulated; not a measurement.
{"formula": "Ba2YbTaO6", "space_group": "Fm-3m", "property": "the electronic and static permittivities, Born charges and optical vibrations at Γ", "method": {"name": "the dielectric response, starting from the crystal as relaxed in r²SCAN", "program": "our DFT code", "in_general": "Perturbation theory gives the electronic permittivity and, except in most magnets, the Born charges. Where it can't take the ground state's functional, another stands in. Harmonic vibrations give the ions' part. Against measurements, r²SCAN's electronic permittivity was typically 5% off (HSE06's 2%), at worst 31% high or 66% low, and the top frequency 3%. Across 120 crystals, r²SCAN's static permittivity was typically 4% off below 20, and 21% above. Our DFT code gives the electrons' response and force constants. A repeat uses VASP. Our own scripts take slopes where runs give only forces or Berry phases, impose symmetry and sum rules, find the modes, and apply Gonze and Lee's formulas."}, "structure": {"cell": {"a": 8.399}, "sites": [["Ba", "8c", 0.25, 0.25, 0.25], ["Yb", "4a", 0, 0, 0], ["Ta", "4b", 0.5, 0.5, 0.5], ["O", "24e", 0.2626, 0, 0]], "relaxed_in": "r²SCAN", "starting_structure": "a measured one from the Crystallography Open Database"}, "values": {"electronic_permittivity": null, "static_permittivity": null, "refractive_index": null, "birefringence": null, "lowest_optical_vibration_at_Γ_in_cm⁻¹": null, "highest_vibration_at_Γ_without_the_longitudinal_shift_in_cm⁻¹": null, "highest_vibration_at_Γ_with_the_longitudinal_shift_in_cm⁻¹": null}, "notes_on_the_results": {"notes": ["Permittivity: no result. This run in r²SCAN, on its own k-mesh, didn't regain the gap that the ground state's run has."]}, "run_times": {"this_calculation": ["Our DFT code, r²SCAN finite-difference Γ-point phonons with their ground state, stopped by an error (10 atoms, 196 k-points, spin-polarised): 11 s on 16 vCPUs (AMD EPYC)."]}}